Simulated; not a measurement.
{"formula": "LaMn2As2", "space_group": "I4/mmm", "property": "altermagnetism and spin splitting", "method": {"name": "r²SCAN", "program": "dft", "known_error": "Its classing of a given order agreed with a second analysis for all 137 antiferromagnets in our tests, so it is as sure as the calculated order and structure."}, "notes": ["In the calculated order, spins are opposed in all of the Mn–Mn pairs at 2.83 Å and in none at 4.00 Å. The real crystal's pattern can be another.", "The remaining notes are on the crystal's structure and ground state.", "r²SCAN can give a metal moments that are too large, or that the real one lacks, and can choose the wrong order.", "r²SCAN's large moments on Mn made several metals' volumes over 5% too large in our tests."], "structure": {"cell": {"a": 3.995, "c": 12.84}, "sites": [["La", "2a", 0, 0, 0], ["Mn", "4d", 0, 0.5, 0.25], ["As", "4e", 0, 0, 0.371]], "relaxed_in": "r²SCAN", "starting_structure": "a calculated one from the Alexandria database"}, "values": {"is_altermagnet": false, "largest_spin_moment_within_a_sphere_μB": 3.77}, "ground_state": {"method": "r²SCAN", "program": "dft", "energy_above_hull_meV_per_atom": 52, "magnetic_order": "antiferromagnetic"}, "notes_on_the_results": {"notes": ["It isn't an altermagnet, since a translation takes one spin's atoms to the other's, which makes the two spins' bands the same at every k-point. None of the orders that were searched is one.", "The remaining notes are on the crystal's structure and ground state.", "The crystal lies 52 meV per atom above another structure of this formula, one from our own calculations in space group P-3m1."]}}